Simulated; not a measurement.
{"formula": "BaOsF6", "space_group": "R-3", "property": "orbital make-up of the electronic states", "method": {"name": "r²SCAN, with Löwdin's projections of the states", "program": "our DFT code", "known_error": "In our tests on 61 crystals, our DFT code and VASP agreed within 0.05 eV on a centre and 1 point on a share nine times in ten, but another choice of orbitals often changes a share by 10 to 60% of itself, and typically moves a centre by 0.1 eV, or by 0.3 for an early metal's d and 0.7 for a metal's p."}, "notes": ["Our DFT code projects the states on free atoms' orbitals, made orthogonal by Löwdin's method, and our own script averages over energy, so counts and shares are approximate.", "A shell's centre is the mean energy of the middle 80% of its filled states, over all its element's atoms, and its marks are the means around their 10% and 90% points. Its count includes its share of the bonds, so a formally empty shell has one too.", "What a shell has below the lowest energy that is counted, as in the 2s bands of N, O and F, is left out, so its count can be short.", "Energies are from the valence-band top, and states are counted down to −12 eV, or −17 for Ba 5p. A shell may have gaps between its marks, so its centre is a mean and needn't be a level. Weight in a distant band can pull a mark far out, and the centre too.", "The shares of the highest filled and the lowest empty state are means over any states that are degenerate with them. Those within 0.3 eV can differ, since a flatter band nearby can outweigh that state.", "The rest of the states lies in shells that aren't named, such as most elements' outer s, or in no orbital, as between the atoms. Most metals' empty p shells aren't projected on, so their neighbours' counts and shares take in part of that weight.", "The empty d shell of Ba is projected on for the shares, and not for the counts.", "The d shell of Ba is wide enough to take in part of the neighbours' states, so its weight in the filled states can be too high.", "These states are calculated without spin–orbit coupling, which would split Ba 5p and Os 5d.", "The remaining notes are on the crystal's structure and ground state.", "With spin–orbit coupling a gap in r²SCAN is usually too narrow, so it needn't be nearer the real one than the gap without.", "The magnetic orders were compared without spin–orbit coupling, which is strong on Os, and can change which is lowest.", "r²SCAN can choose the wrong magnetic order, or give one to a crystal that really has none."], "caution": "The crystal's structure or ground state is in some doubt; see the notes after the results.", "values": {"filled_shells": {"Ba 5p": {"electrons_per_atom": 6.0, "centre_eV": -12.39, "lower_mark_eV": -12.5, "upper_mark_eV": -11.3}, "Os 5d": {"electrons_per_atom": 5.4, "centre_eV": -4.12, "lower_mark_eV": -7.9, "upper_mark_eV": -0.2}, "F 2p": {"electrons_per_atom": 5.6, "centre_eV": -5.72, "lower_mark_eV": -7.7, "upper_mark_eV": -4.3}}, "shares_within_0.3_eV_of_the_valence_band_top_percent": {"Os 5d": 74, "F 2p": 24, "Ba 5d": 1, "the rest": 1}, "shares_within_0.3_eV_of_the_conduction_band_bottom_percent": {"Os 5d": 78, "F 2p": 20, "Ba 5d": 1, "the rest": 1}, "shares_of_the_highest_filled_state_percent": {"Os 5d": 75, "F 2p": 25}, "shares_of_the_lowest_empty_state_percent": {"Os 5d": 79, "F 2p": 19, "Ba 5d": 2, "the rest": 1}, "other_spins_edge_below_the_valence_band_top_eV": 0.67, "other_spins_edge_above_the_conduction_band_bottom_eV": 2.34, "top_and_bottom_have_opposite_spins": false}, "structure": {"cell": {"a": 7.445, "c": 7.173}, "sites": [["Ba", "3a", 0, 0, 0], ["Os", "3b", 0, 0, 0.5], ["F", "18f", 0.0706, 0.2363, 0.6621]], "relaxed_in": "r²SCAN", "starting_structure": "a calculated one from the Open Quantum Materials Database"}, "ground_state": {"method": "r²SCAN", "program": "our DFT code", "energy_above_hull_meV_per_atom": 0, "magnetic_order": "ferromagnetic", "kind_of_order_is_decided_in_this_method": false}, "notes_on_the_results": {"notes": ["The highest energy at which Ba 5p holds most of the states is −12.25 eV, and the next band begins 3.95 eV above that.", "The remaining notes are on the crystal's structure and ground state.", "The magnetic order is undecided, since the lowest states are too close to rank with confidence.", "Without a U, the gap in r²SCAN of a compound with moments on an open d shell can be several times too narrow.", "By the formula's charges, its Os has four 5d electrons, and in an octahedron spin–orbit coupling usually leaves such an ion with no moment (J = 0). So the real crystal may well have no moments on Os, and no order of them. In our tests K₂OsBr₆ and Ba₂YIrO₆ kept their moments even with the coupling, though both are really non-magnetic (Warzanowski et al., doi:10.1103/PhysRevB.108.125120, 2023; and Hammerath et al., arXiv:1707.06027, 2017)."]}, "run_times": {"this_property": ["Our DFT code, r²SCAN single point with density of states, 2 runs (8 atoms, 6×6×6 k-mesh, 12×12×12 k-mesh for the density of states, spin-polarised): 19 to 20 s each on 16 vCPUs (AMD EPYC).", "Of these, the runs added for the analysis of the shells (methods run: r²SCAN) used 5.1 vCPU-minutes.", "Of these, the runs added for the analysis of the band edges (methods run: r²SCAN) used 5.3 vCPU-minutes.", "A calculation may also rest on runs that weren't added for it."]}}